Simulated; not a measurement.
{"film": "amorphous In–Ga–Zn oxide (In:Ga:Zn = 2:1:1)", "defect": "one added H", "method": "Plane-wave PAW DFT in VASP 6.6.1, with the potentials In_d, Ga_d_GW, Zn, O and H, at 450 eV, in a periodic amorphous cell of about 72 metal atoms, made self-consistent at the one k-point (¼, ¼, ¼). Each run begins with a rough one in PBEsol, which in a charged cell gives a BRMIX warning, as it starts from neutral atoms. Every run is a single point at a structure that r²SCAN relaxed in our DFT code, in a cell that a learned potential had quenched. A defect's structure is a minimum from a search about one site. It needn't be the lowest there, nor its charge the stable one. The cell has one defect for about 100 O, and a uniform background cancels any charge. Its O are matched to the perfect film's by the least movement, which also names any vacant site, and a distance from the defect is from the nearest of that site and its H. r²SCAN and LAK are meta-GGAs, and HSE06 is a screened hybrid. A quadrupole coupling, as NMR sees it, is C_Q = eQV_zz/h, where V_zz is the largest principal value in size of the electric field gradient at the nucleus, with the atoms at rest and no spin. η is that tensor's asymmetry, from 0 to 1, and near 1 the sign of C_Q means little. Q is 2.85783 for ²H, −25.58 for ¹⁷O, 772 for ¹¹⁵In, 107 for ⁷¹Ga and 122 for ⁶⁷Zn, in mb (Pyykkö, Mol. Phys. 116, 1328, 2018), the last good to 8%. The cores are frozen, so their polarisation is left out. The atoms described are any H, any hydroxyl's O, the nearest metal to any H on metal and, where electrons are trapped, the nearby metal or pair of metals whose spheres gain most s electrons in r²SCAN. Beside an H, those must also match the metals that hold the electrons in our DFT code. If that leaves no O or no metal, the most changed one is added, which is that within 4 Å whose 1s level the defect moves most, up or down. In, Ga and Zn count as bonded to O within 2.65, 2.35 and 2.5 Å, and to H within 2.45, 2.2 and 2.25, and H to O within 1.3.", "film's_making": "The film is modelled by 8 cubic, periodic and stoichiometric cells of 171 atoms, with no surface and no hydrogen of their own. A learned potential cooled each from a melt, at 10 K/ps from 1,900 to 700 K, at no pressure. r²SCAN relaxed the cells to zero pressure, though a cube keeps a shear stress of about 1 GPa, and aged them: it put a vacancy (neutral, and +2) or a proton at each O, or a hydride beside each metal atom, relaxed, undid that and relaxed again, and kept any form that was over 0.04 eV lower with no O–O or metal–metal bond. A wider search can still find lower ones. A sputtered or ALD film isn't made so, and its structure may differ.", "known_errors": "Against PySCF's r²SCAN with all electrons in 11 small molecules, the gradients at In, Ga and Zn were on average 10 to 12% too small with the usual potentials, and 2 to 4% with semicore ones, which free the next s and p shells. With either they were about 4% too small at O, and 3% too large at H. In four cells of amorphous InGaZnO₄, semicore potentials raised In's by 10%, Ga's by 9% and Zn's by 4%. No value here is corrected for that. In five defects' cells with the usual potentials, a cutoff of 600 eV or four k-points moved an element's in r²SCAN by under 1% on average. No larger cell was tried, and no second code has repeated a film.", "lab_check": "Against seven measured couplings of Zn, Ga and O in crystalline oxides and hydroxides, r²SCAN's median miss was 20%, which misses our bar of 15%, LAK's 20% and HSE06's 18%. r²SCAN's were 20 to 26% too small at three Ga, 43% at the one Zn, and up to 17% too large at three O. With semicore potentials, which we tried afterwards, its median miss was 18%. We found none at In or H, or in a film.", "series": "Quadrupole couplings: added H atoms in amorphous In–Ga–Zn oxide (In:Ga:Zn = 2:1:1)", "cell": {"name": "cell 2, site 155", "atoms_with_no_defect": "In36 Ga18 Zn18 O99", "side_Å": 13.01, "film's_density_g/cm³": 6.1}, "charge": "−1", "hydrogen_is": "H on metal", "atoms_within_4_Å_of_the_defect_or_described_below,_by_their_numbers_in_this_cell,_xyz_in_Å": "H 171: 0.00 0.00 0.00; In 34: 1.73 -0.27 -0.07; O 125: 0.02 2.06 -1.56; Ga 47: -1.61 1.98 -0.71; O 94: -1.55 1.87 1.08; Zn 66: -2.23 -1.28 -0.75; Zn 71: 0.32 2.13 1.64; In 15: -0.25 0.20 -2.69; O 140: -1.59 -2.02 0.96; O 133: 1.88 0.79 1.86; O 97: -2.22 0.49 -1.65; O 78: 1.24 -2.53 0.22; O 155: 1.68 -0.62 -2.26; O 130: -0.91 -1.83 -2.11; Ga 49: -1.04 -1.53 2.61; Zn 62: 0.97 -2.64 -2.06; O 151: 3.15 1.50 -0.66; O 159: 0.69 -1.65 3.21; In 3: -0.56 -3.72 0.31; O 96: 1.53 3.43 0.62; O 143: 3.64 -1.21 -0.18; O 128: -2.01 -0.10 3.34; In 8: 1.96 2.91 -1.72", "about_this_form": ["This form came from a search for H on metal, which usually isn't the lowest at this charge: in r²SCAN a hydroxyl beside a metal–metal bond is often lower.", "The film doesn't go back once this defect is undone, so its changes include a lasting rearrangement."], "nuclei": [{"nucleus": "²H of atom 171", "is": "an H on metal", "neighbours_(and_how_many_O_each_metal_has)": "In at 1.75 Å (5 O); nearest O at 2.58 and 2.66 Å", "C_Q_MHz": {"r²SCAN": 0.055, "LAK": 0.057, "HSE06": 0.055}, "η": {"r²SCAN": 0.09, "LAK": 0.09, "HSE06": 0.1}}, {"nucleus": "¹⁷O of atom 125", "is": "the most changed O within 4 Å", "neighbours_(and_how_many_O_each_metal_has)": "Ga at 1.84 Å (4 O), In at 2.13 Å (6 O), In at 2.19 Å (6 O)", "from_the_defect_Å": 2.58, "in_the_perfect_film": "Ga at 1.92 Å (4 O), In at 2.21 Å (6 O), In at 2.24 Å (6 O), In at 2.28 Å (6 O)", "moved_from_there_Å": 0.98, "in_the_perfect_film_in_r²SCAN": {"C_Q_MHz": -1.65, "η": 0.52}, "C_Q_MHz": {"r²SCAN": 4.48, "LAK": 4.22, "HSE06": 4.67}, "η": {"r²SCAN": 0.8, "LAK": 0.8, "HSE06": 0.78}}, {"nucleus": "¹¹⁵In of atom 34", "is": "the nearest metal to an H on metal", "neighbours": "O at 2.13, 2.20, 2.22, 2.33 and 2.34 Å; H at 1.75 Å; nearest metal Zn at 3.03 Å", "from_the_defect_Å": 1.75, "in_the_perfect_film": "O at 2.16, 2.16, 2.17, 2.23, 2.24 and 2.29 Å; nearest metal Zn at 2.99 Å", "moved_from_there_Å": 0.2, "in_the_perfect_film_in_r²SCAN": {"C_Q_MHz": 133, "η": 0.68}, "C_Q_MHz": {"r²SCAN": -398, "LAK": -396, "HSE06": -416}, "η": {"r²SCAN": 0.57, "LAK": 0.57, "HSE06": 0.57}}], "other_atoms_within_4_Å": {"columns": "the atom (and its neighbours), its distance from the defect in Å, C_Q in MHz in the perfect film in r²SCAN, the same here in r²SCAN, LAK and HSE06, and η here in r²SCAN", "rows": ["Ga 47 (4 O) 2.65 19.4 -12.6 -12.5 -13.0 0.97", "O 94 (InGaZn) 2.66 5.42 5.69 5.20 5.92 0.51", "Zn 66 (4 O) 2.68 20.2 20.7 21.2 21.0 0.17", "Zn 71 (4 O) 2.71 15.9 18.0 18.3 18.4 0.61", "In 15 (6 O) 2.71 200 -179 -178 -187 0.49", "O 140 (InGaZn) 2.75 5.86 5.78 5.40 5.96 0.55", "O 133 (In3Zn) 2.76 -2.50 -2.48 -2.34 -2.59 0.23", "O 97 (InGaZn2) 2.81 2.57 1.95 1.90 1.91 0.79", "O 78 (In2GaZn) 2.83 4.81 4.13 3.85 4.32 0.48", "O 155 (In2GaZn) 2.88 -3.15 2.86 2.75 -2.96 1.00", "O 130 (In2Zn2) 2.93 -1.04 1.21 1.21 1.13 0.56", "Ga 49 (4 O) 3.20 14.7 15.6 15.8 16.4 0.96", "Zn 62 (5 O) 3.49 26.4 21.7 22.2 21.9 0.86", "O 151 (In3Zn) 3.55 2.07 1.79 1.53 1.90 0.84", "O 159 (In2Ga) 3.68 5.12 5.02 4.70 5.26 0.85", "In 3 (5 O) 3.77 -290 275 269 288 0.78", "O 96 (In2GaZn) 3.81 3.08 3.14 3.05 3.19 0.80", "O 143 (In2GaZn) 3.84 -1.94 -2.09 -1.99 -2.24 0.49", "O 128 (In3Ga) 3.90 2.51 2.58 2.42 2.72 0.83", "In 8 (6 O) 3.91 -246 -170 -168 -180 0.22"]}, "run_times": ["r²SCAN ground state, with core levels and field gradients, in VASP, 2 runs (171 to 172 atoms): 487 to 761 s each on 16 vCPUs (AMD EPYC).", "LAK ground state, with core levels and field gradients, in VASP (172 atoms): 1,091 s on 16 vCPUs (AMD EPYC).", "HSE06 ground state, with core levels and field gradients, in VASP (172 atoms): 3,990 s on 16 vCPUs (AMD EPYC)."]}